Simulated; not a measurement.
{"formula": "NaAgSe", "space_group": "Pnma", "property": "relaxed structure and formation energy", "method": {"name": "r²SCAN", "program": "dft", "known_error": "On compounds other than oxides and halides in our tests, it missed measured formation enthalpies by 0.06 eV per atom and volumes by 1.6% on average. Its competing phases and elements may have used any of our builds. Put on one zero, their energies agreed within 0.13 meV per atom in nine of ten, but about one magnetic run in fifty ended in another state."}, "notes": ["A learned potential took the relaxation's first steps, and DFT finished it. No distortion of lower symmetry was looked for, except any that an order of spins or orbitals brings, so the crystal may be unstable against one.", "The hull is built from a list of measured and predicted phases of these elements, in the same method. Most of those were relaxed by a learned potential and then loosely by DFT, which in a few left the potential's cell as it was.", "In our tests the cohesive energies of 22 transition metals missed by 0.4 eV per atom on average, and a compound carries its elements' errors in proportion.", "The formation energy is relative to bcc Na, fcc Ag and trigonal Se.", "r²SCAN puts Cu's and Ag's filled d levels too high, so such a compound's gap is typically 0.6 to 1.1 eV too narrow, and can close."], "caution": "Some of these results are doubtful; see the notes after them.", "values": {"formation_energy_eV_per_atom": -0.749, "energy_above_hull_meV_per_atom": 0, "cohesive_energy_eV_per_atom": 2.91, "band_gap_eV": 0.41, "gap_is_direct": true, "least_direct_gap_eV": 0.41, "density_g_per_cm3": 5.45, "volume_Å3_per_atom": 21.33, "magnetic_order": "none", "dimensions_of_bonding": 3, "is_polar": false, "nearest_neighbours_Å": {"Ag–Se": 2.74, "Na–Se": 2.94}, "neighbours": {"Na": "5 Se (1 at 2.94, 2 at 3.03 and 2 at 3.09 Å) and 6 Ag at 3.19 to 3.54 Å", "Ag": "4 Se (1 at 2.74, 2 at 2.76 and 1 at 2.81 Å), 2 Ag at 2.98 Å and 6 Na at 3.19 to 3.54 Å [AgSe₄ tetrahedron, angles 97 to 115°]", "Se": "4 Ag (1 at 2.74, 2 at 2.76 and 1 at 2.81 Å) and 5 Na (1 at 2.94, 2 at 3.03 and 2 at 3.09 Å)"}, "shortest_distances_of_other_pairs_Å": {"Na–Na": 3.61}, "lowest_mixture_of_other_formulas": [{"formula": "NaAg3Se2", "space_group": "Fd-3m", "share_of_atoms": 0.5, "formation_energy_eV_per_atom": -0.454, "structure_is_by_analogy": true}, {"formula": "Na3AgSe2", "space_group": "Ibam", "share_of_atoms": 0.5, "formation_energy_eV_per_atom": -1.0, "structure_is_by_analogy": true}], "energy_above_that_mixture_meV_per_atom": -22}, "structure": {"cell": {"a": 7.326, "b": 4.272, "c": 8.177}, "sites": [["Na", "4c", 0.0356, 0.25, 0.175], ["Ag", "4c", 0.1273, 0.25, 0.5559], ["Se", "4c", 0.2526, 0.25, 0.8722]], "relaxed_in": "r²SCAN", "before_relaxation": {"source": "a calculated one from the Open Quantum Materials Database", "space_group": "Pnma", "cell": {"a": 7.358, "b": 4.315, "c": 8.175}, "sites": [["Na", "4c", 0.0335, 0.25, 0.1759], ["Ag", "4c", 0.1314, 0.25, 0.5575], ["Se", "4c", 0.2552, 0.25, 0.8743]]}}, "notes_on_the_results": {"notes": ["With a gap as narrow as this crystal's, r²SCAN can put the wrong valley lowest, as it does in Ge.", "Through its 5 Se, Na shares edges with 6 Na and 6 Ag, and corners with 8 Na (Na–Se–Na 135 to 140°) and 8 Ag. Through its 4 Se, Ag shares edges with 6 Na and 2 Ag, and corners with 8 Na and 8 Ag (Ag–Se–Ag 102 to 128°).", "Another structure of this formula, one built by analogy with a form of KAgSe, in space group P4/nmm, lies 2 meV per atom above the crystal, which counts as a tie, and its volume is about 2% larger.", "The relaxed crystal is itself among the listed phases, one from OQMD.", "No moments survive from a start with parallel spins.", "The band gap is direct, at Γ."]}, "run_times": {"relaxation_and_ground_state": ["The learned potential PET-MAD, first guess at the structure, which DFT may not use (12 atoms): 9 s on 4 vCPUs (Intel Xeon).", "r²SCAN single point, 3 runs (12 atoms): from 44 s (54 k-points, spin-polarised) to 52 s (192 k-points) on 4 vCPUs (Intel Xeon), summing to 2.4 min.", "r²SCAN relaxation (12 atoms, 72 k-points, 5 steps): 11 s on 16 vCPUs (Intel Xeon).", "r²SCAN single point with band energies (12 atoms, 90 k-points, bands at 120 k-points): 13 s on 16 vCPUs (Intel Xeon).", "r²SCAN single point with band energies (12 atoms, 90 k-points, bands at 4 k-points): 11 s on 4 vCPUs (Intel Xeon).", "Together these used 17 vCPU-minutes."]}}